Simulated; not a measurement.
{"formula": "Ba3Pd2Au3", "space_group": "Cmcm", "property": "Mössbauer parameters", "of": {"nucleus": "197Au"}, "method": {"name": "r²SCAN", "program": "dft", "known_error": "Those of linear gold(I) were 11 to 38% too small, and those of square-planar gold(III) up to 1.9 mm/s off, most of all where the measured one is near zero."}, "notes": ["Spin–orbit coupling is left out, which can move the gradients at and beside Au. In our tests it moved some heavy elements' by next to nothing, and Bi's in Bi₂Se₃ by over half.", "The line was fitted to shifts from −1.47 to +2.45 mm/s, so one outside that range may be further off."], "values": {"sites": {"Au1": {"isomer_shift_mm_per_s": null, "quadrupole_splitting_mm_per_s": -2.75, "Vzz_1e21_V_per_m2": -23.6, "asymmetry": 0.79, "Vzz_axis": "along c"}, "Au2": {"isomer_shift_mm_per_s": null, "quadrupole_splitting_mm_per_s": 3.45, "Vzz_1e21_V_per_m2": 32.4, "asymmetry": 0.12, "Vzz_axis": "at 88° to its shortest bond (to Pd)"}}}, "structure": {"cell": {"a": 4.603, "b": 11.788, "c": 17.104}, "sites": [["Ba", "4c", 0, 0.0956, 0.25], ["Ba", "8f", 0, 0.3709, 0.0877], ["Pd", "8f", 0, 0.3311, 0.6201], ["Au", "4c", 0, 0.8086, 0.25], ["Au", "8f", 0, 0.0854, 0.056]], "relaxed_in": "r²SCAN", "starting_structure": "a calculated one from the Alexandria database"}, "ground_state": {"method": "r²SCAN", "program": "dft", "energy_above_hull_meV_per_atom": 17, "magnetic_order": "none"}, "notes_on_the_results": {"notes": ["The parameters are for atoms at rest. Velocities are for the γ ray of 77.3 keV. The splitting has the sign of eQVzz, for the ground level's tabulated quadrupole moment Q of +547 mb (Stone, IAEA, INDC(NDS)-0833, 2021). A site's number counts its element's sites in the structure's order.", "At Au1 the isomer shift comes out as +6.25 mm/s.", "At Au2 the isomer shift comes out as +5.94 mm/s.", "By Löwdin's projections in the DFT code, Au1's d orbitals hold 9.74 electrons, and dxy + dx²−y² − (dxz + dyz)/2 − dz² is +0.01, with z along the axis of Vzz; Au2's d orbitals hold 9.72 electrons, and dxy + dx²−y² − (dxz + dyz)/2 − dz² is −0.01, with z along the axis of Vzz. These counts move charge from anions to cations, so they compare only between sites with like neighbours, and to about 0.03 electron. A positive imbalance makes Vzz more positive, but uneven p orbitals, which aren't counted, often outweigh it.", "The isomer shift is against a source in Pt, from the density at the nucleus by a straight line that is fitted to the measured shifts of 12 sites. It misses those by nearly a fifth of their range, so the shift isn't given as a value."]}, "run_times": {"this_property": ["r²SCAN single point with electric field gradients (16 atoms, 480 k-points): 8.4 min on 4 vCPUs (Intel Xeon).", "r²SCAN single point with electric field gradients on a coarser k-mesh as a check (16 atoms, 216 k-points): 2.6 min on 4 vCPUs (Intel Xeon).", "r²SCAN single point (16 atoms, 216 k-points): 34 s on 16 vCPUs (AMD EPYC).", "Together these used 53 vCPU-minutes."]}}